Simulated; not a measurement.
{"formula": "Ti3MoGa", "space_group": "Cmcm", "property": "optical response and colour of a metal", "method": {"name": "r²SCAN", "program": "dft", "known_error": "In our tests on 21 metals, its reflectance near 633 nm missed the measured one by 4 percentage points in the median, but by 19 to 28 in copper, TiN and AuAl₂, and in an earlier test by 38 in VN."}, "notes": ["The spectrum is that of independent particles, without local fields or spin–orbit coupling. The free electrons' damping isn't calculated, but taken as 0.1 eV. The transitions between bands are smeared by 0.1 eV, and their lifetimes, which would smooth peaks and dips, are left out.", "A reflectance is a flat surface's at normal incidence, and the colour is that of its mirror reflection in daylight. They and ε are means over polarisations. The film is free-standing and has that mean ε, and the sunlight is AM1.5G. The sphere is far smaller than the wavelength, and a value for a range is a mean over photon energy.", "The lowest plasmon is taken as the first energy at which ε₁ rises through zero with an ε₂ under 2, or under 5 if that zero is sharp. The strongest peak of energy loss can lie far higher. Over 8 eV ε₁ often grazes zero, so the plasmon can be many eV wide, and another zero could have counted. Its energy hasn't been tested against measurement."], "structure": {"cell": {"a": 4.345, "b": 16.706, "c": 4.384}, "sites": [["Ti", "4c", 0, 0.054, 0.25], ["Ti", "4c", 0, 0.2506, 0.25], ["Ti", "4c", 0, 0.4446, 0.25], ["Mo", "4c", 0, 0.8459, 0.25], ["Ga", "4c", 0, 0.6543, 0.25]], "relaxed_in": "r²SCAN", "starting_structure": "a calculated one from the Alexandria database"}, "values": {"unscreened_plasma_energy_of_free_electrons_eV": 2.46, "least_unscreened_plasma_energy_over_polarisations_eV": 2.02, "polarisation_of_plasmon_and_onset": "along c", "lowest_plasmon_eV": 18.17, "interband_onset_eV": null, "reflectance_percent": {"450 nm": 56, "550 nm": 58, "633 nm": 59, "650 nm": 60}, "permittivity_at_633_nm": {"ε1": 0.85, "ε2": 29}, "interband_ε2": {"0.5 eV": 69, "0.75 eV": 55, "1 eV": 43, "1.25 eV": 42, "1.5 eV": 39, "2 eV": 29, "3 eV": 20, "5 eV": 9.7}, "colour_CIELAB": {"L*": 81, "a*": 1, "b*": 2, "C*": 2}, "sunlight_absorbed_by_an_opaque_piece_percent": 40, "daylight_through_a_10_nm_film_percent": 16, "width_of_hyperbolic_range_eV": 0.0, "absorption_of_a_small_sphere_in_water_um2_per_um3": {"400 to 700 nm": 11, "700 to 1350 nm": 3.4}, "mean_interband_ε2_from_800_to_2500_nm": 49}, "ground_state": {"method": "r²SCAN", "program": "dft", "energy_above_hull_meV_per_atom": 41, "magnetic_order": "none"}, "notes_on_the_results": {"notes": ["The free electrons' plasma energy is 2.46 eV (2.6 along a, 2.0 along b and 2.7 along c). The plasmon is given for light polarised along c, where the crystal conducts best. That polarisation's ε₁ first rises through zero at 0.39 eV, but with an ε₂ of 57 that is too damped to count as a plasmon. The lowest zero that is sharp, or has little loss, is the plasmon at 18.17 eV.", "For light polarised along c, the ε₂ of the transitions between bands is already over 1 at 0.3 eV, the lowest energy that is looked at, so no onset is given. A clear window, in which it stays under 1 just above the plasmon, is looked for only where the plasmon lies under 5 eV.", "At 633 nm, by axis, ε is 3.1 + 29i along a, 0.14 + 27i along b and −0.71 + 30i along c. Depending on the polarisation, it reflects 58% along a, 59% along b and 61% along c, a contrast of 3 points.", "The absorption of a small sphere of it in water has no strong, clear peak between 0.5 and 5 eV, but rises to 52 μm² per μm³ by 5 eV. The sphere's plasmon needs ε₁ near −3.5 and a small ε₂.", "From 1.79 eV to 2.26 eV, ε₁ is negative for one polarisation and positive for another, and that is the widest of several such stretches. But to count as hyperbolic it has to be larger in size than ε₂ in both, and no such range is 0.05 eV wide. Within that stretch it comes nearest at 2.18 eV, where ε is 2.2 + 29i along a, −1.2 + 24i along b and −1.8 + 27i along c."]}, "run_times": {"this_property": ["r²SCAN single point with independent-particle optics (10 atoms, 384 k-points, 192-point k-mesh for the optics, 153 bands, k·p interpolation between the k-points): 82 s on 4 vCPUs (AMD EPYC)."]}}